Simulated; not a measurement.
{"series": "CCF3* → CCF2* + F*, on the clean faces of conductors", "what_changes": "the face", "about": "These values are gathered from the members' own records, and the series may have further members that aren't given here. A pair of members is compared in the methods that have both. The methods disagree on it if two put it in opposite orders, each by more than any stated margin, and it's otherwise too close to tell if one is within that margin. Signs are counted likewise. A percentage is null where the mean size is within the margin. Agreement between methods doesn't show that they're right.", "quantities": [{"quantity": "the reaction's energy, in eV", "methods_and_checks": ["Plane-wave PAW DFT. rev-vdW-DF2 made the structures and vibrations, from starts that learned potentials proposed, and r²SCAN+rVV10, optB88-vdW and RPBE are single points on those structures. optB88-vdW is close kin to rev-vdW-DF2, so their agreement shows little, and RPBE has no dispersion, so it binds large fragments too weakly. A star marks what is adsorbed. Each fragment is alone in its cell on a clean face, where a film that grows is crowded and rough. Energies are electronic, with no zero-point energy unless they say so. Against 9 binding energies of H, O and small molecules on Ru, Rh and Ir, derived from measurements, the mean absolute error was 0.33 eV (29% of the mean size) in rev-vdW-DF2, 0.49 (43%) in r²SCAN+rVV10, 0.33 (29%) in optB88-vdW and 0.29 (25%) in RPBE. In rev-vdW-DF2, all of them were too strong. RPBE's error is mostly that of NH₃ and two alkanes, which it binds too weakly or not at all. In rev-vdW-DF2, 7 differences between them of over 0.2 eV (0.61 on average) were 25% off, and 100% had the right sign. So rev-vdW-DF2 missed our pass mark (0.2 eV and 25%, with differences under 50% off and 85% right in sign). Trends between faces are barely tested. No measured case had a halogen, a precursor or a large ligand, or was on Mo or a compound."], "members": [{"member": "Ir(100)", "rev-vdW-DF2": 0.27, "r²SCAN+rVV10": 0.21, "optB88-vdW": 0.26, "RPBE": 0.43}, {"member": "Ir(111)", "rev-vdW-DF2": 0.48, "r²SCAN+rVV10": 0.43, "optB88-vdW": 0.47, "RPBE": 0.61}, {"member": "Rh(100)", "rev-vdW-DF2": 0.08, "r²SCAN+rVV10": -0.01, "optB88-vdW": 0.05, "RPBE": 0.22}], "agreement": {"margin": 0.05, "all methods but RPBE": {"on_each_member's_sign": {"agree": 2, "disagree": 0, "too_close_to_tell": 1}, "on_each_pair's_order": {"agree": 3, "disagree": 0}}, "all methods": {"on_each_member's_sign": {"agree": 2, "disagree": 0, "too_close_to_tell": 1}, "on_each_pair's_order": {"agree": 3, "disagree": 0}}, "r²SCAN+rVV10 against rev-vdW-DF2": {"on_each_member's_sign": {"agree": 2, "disagree": 0, "too_close_to_tell": 1}, "on_each_pair's_order": {"agree": 3, "disagree": 0}, "mean_difference": -0.0667, "mean_absolute_difference_as_percent_of_the_mean_size": 24.1, "mean_absolute_difference_in_changes_between_members_as_percent_of_their_mean_size": 10.0}, "optB88-vdW against rev-vdW-DF2": {"on_each_member's_sign": {"agree": 2, "disagree": 0, "too_close_to_tell": 1}, "on_each_pair's_order": {"agree": 3, "disagree": 0}, "mean_difference": -0.0167, "mean_absolute_difference_as_percent_of_the_mean_size": 6.0, "mean_absolute_difference_in_changes_between_members_as_percent_of_their_mean_size": 5.0}, "RPBE against rev-vdW-DF2": {"on_each_member's_sign": {"agree": 3, "disagree": 0}, "on_each_pair's_order": {"agree": 3, "disagree": 0}, "mean_difference": 0.143, "mean_absolute_difference_as_percent_of_the_mean_size": 51.8, "mean_absolute_difference_in_changes_between_members_as_percent_of_their_mean_size": 7.5}}}, {"quantity": "the barrier, as the rise from the reactants to the highest of them, the top and the products, in eV", "methods_and_checks": ["Plane-wave PAW DFT. rev-vdW-DF2 made the structures and vibrations, from starts that learned potentials proposed, and r²SCAN+rVV10, optB88-vdW and RPBE are single points on those structures. optB88-vdW is close kin to rev-vdW-DF2, so their agreement shows little, and RPBE has no dispersion, so it binds large fragments too weakly. A star marks what is adsorbed. Each fragment is alone in its cell on a clean face, where a film that grows is crowded and rough. Energies are electronic, with no zero-point energy unless they say so. Against 15 barriers of small molecules on Ru, Rh, Ir and NiAl, derived from measurements (three are those of functionals that match molecular beams, one of them RPBE), the mean absolute error was 0.41 eV (46% of the mean size) in rev-vdW-DF2, 0.50 (55%) in r²SCAN+rVV10, 0.35 (39%) in optB88-vdW and 0.16 (18%) in RPBE. On average rev-vdW-DF2 put the 7 from the gas 0.56 eV (77%) too low, the 5 splittings on the surface 0.29 eV (31%) too low and the 3 recombinations 0.28 eV (22%) too high. In rev-vdW-DF2, 29 differences between them of over 0.2 eV (0.87 on average) were 58% off, and 86% had the right sign. So rev-vdW-DF2 missed our pass mark (0.2 eV and 25%, with differences under 50% off and 85% right in sign). RPBE met it. Trends between faces are barely tested. No measured case had a halogen, a precursor or a large ligand, or was on Mo or a silicide."], "members": [{"member": "Ir(100)", "rev-vdW-DF2": 1.05, "r²SCAN+rVV10": 1.12, "optB88-vdW": 1.02, "RPBE": 1.16}, {"member": "Ir(111)", "rev-vdW-DF2": 1.13, "r²SCAN+rVV10": 1.17, "optB88-vdW": 1.11, "RPBE": 1.31}, {"member": "Rh(100)", "rev-vdW-DF2": 0.97, "r²SCAN+rVV10": 1.03, "optB88-vdW": 0.93, "RPBE": 1.07}], "agreement": {"margin": 0.05, "all methods but RPBE": {"on_each_member's_sign": {"agree": 3, "disagree": 0}, "on_each_pair's_order": {"agree": 2, "disagree": 0, "too_close_to_tell": 1}}, "all methods": {"on_each_member's_sign": {"agree": 3, "disagree": 0}, "on_each_pair's_order": {"agree": 2, "disagree": 0, "too_close_to_tell": 1}}, "r²SCAN+rVV10 against rev-vdW-DF2": {"on_each_member's_sign": {"agree": 3, "disagree": 0}, "on_each_pair's_order": {"agree": 2, "disagree": 0, "too_close_to_tell": 1}, "mean_difference": 0.0567, "mean_absolute_difference_as_percent_of_the_mean_size": 5.4, "mean_absolute_difference_in_changes_between_members_as_percent_of_their_mean_size": 18.8}, "optB88-vdW against rev-vdW-DF2": {"on_each_member's_sign": {"agree": 3, "disagree": 0}, "on_each_pair's_order": {"agree": 3, "disagree": 0}, "mean_difference": -0.03, "mean_absolute_difference_as_percent_of_the_mean_size": 2.9, "mean_absolute_difference_in_changes_between_members_as_percent_of_their_mean_size": 12.5}, "RPBE against rev-vdW-DF2": {"on_each_member's_sign": {"agree": 3, "disagree": 0}, "on_each_pair's_order": {"agree": 3, "disagree": 0}, "mean_difference": 0.13, "mean_absolute_difference_as_percent_of_the_mean_size": 12.4, "mean_absolute_difference_in_changes_between_members_as_percent_of_their_mean_size": 50.0}}}]}